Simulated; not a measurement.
{"formula": "C7H7Cl2NO2S", "space_group": "P-1", "property": "band gap", "method": {"name": "HSE06, without phonons or spin–orbit coupling, but for the values that name the coupling", "program": "dft", "known_error": "In our tests on crystals of molecules or rare-gas atoms, HSE06's gap was 2 to 4.6 eV narrower than our G₀W₀'s and 3.8 narrower than one measured band gap, though 0.3 above one edge of absorption."}, "notes": ["HSE06's band edges were sought on its k-mesh, at points where the ground state's bands lie at or near their edges, and where its own levels pointed to a narrower gap. So a place that symmetry doesn't fix is usually taken from those bands, and is only rough.", "Coordinates of k are in the reciprocal axes of the conventional cell."], "structure": {"cell": {"a": 5.089, "b": 8.243, "c": 10.827, "alpha": 79.57, "beta": 90.3, "gamma": 82.92}, "sites": [["C", "2i", 0.05, 0.269, 0.3448], ["C", "2i", 0.0617, 0.2836, 0.0875], ["C", "2i", 0.1002, 0.8186, 0.8412], ["C", "2i", 0.1049, 0.8252, 0.7115], ["C", "2i", 0.2163, 0.3686, 0.2727], ["C", "2i", 0.2211, 0.3764, 0.1432], ["C", "2i", 0.2469, 0.7814, 0.2674], ["H", "2i", 0.0465, 0.2622, 0.4455], ["H", "2i", 0.0705, 0.2878, -0.0128], ["H", "2i", 0.0998, 0.7531, 0.2036], ["H", "2i", 0.1609, 0.7905, 0.3581], ["H", "2i", 0.3271, 0.8955, 0.227], ["H", "2i", 0.3516, 0.4505, 0.0857], ["H", "2i", 0.3661, 0.4244, 0.4351], ["O", "2i", 0.3216, 0.3635, 0.6067], ["O", "2i", 0.371, 0.3891, 0.8304], ["N", "2i", 0.3828, 0.4481, 0.3396], ["S", "2i", 0.4883, 0.3811, 0.7111], ["Cl", "2i", 0.2836, 0.9403, 0.913], ["Cl", "2i", 0.2982, 0.9522, 0.6175]], "relaxed_in": "r²SCAN+rVV10", "starting_structure": "a measured one from the Crystallography Open Database"}, "values": {"band_gap_eV": 4.5, "gap_type": "indirect", "valence_top_at": "near k = (0.36, −0.06, 0.26)", "conduction_bottom_at": "zone-boundary point k = (0.5, 0.5, 0)", "least_direct_gap_eV": 4.55, "least_direct_gap_at": "near k = (0.52, 0.29, −0.16)", "band_gap_with_spin_orbit_eV": 4.5}, "ground_state": {"method": "r²SCAN+rVV10", "program": "dft", "energy_above_hull_meV_per_atom": 289, "band_gap_eV": 3.69, "magnetic_order": "none"}, "notes_on_the_results": {"notes": ["Spin–orbit coupling doesn't change the gap in r²SCAN on this structure, and so is taken not to change HSE06's.", "The remaining notes are on the crystal's structure and ground state.", "Its volume ends 7% smaller than in the measured structure from which it began. The calculation leaves out thermal and zero-point expansion."]}, "run_times": {"this_property": ["HSE06 single point with band energies (40 atoms, 12 k-points, bands at 6 k-points): 28 s on 16 vCPUs (Intel Xeon).", "r²SCAN single point, 2 runs (40 atoms): 10 s (24 k-points) and 25 s (96 k-points) on 16 vCPUs (Intel Xeon).", "r²SCAN single point with band energies, 3 runs (40 atoms, 24 k-points): from 9 s (bands at 52 k-points) to 37 s (bands at 110 k-points) on 16 vCPUs (Intel Xeon), summing to 60 s.", "r²SCAN+SOC single point with band energies (40 atoms, 24 k-points, with a search for the band edges over many further k-points): 35 s on 16 vCPUs (Intel Xeon).", "Together these used 42 vCPU-minutes.", "Of these, the runs added for a study of the band edges with spin–orbit coupling (methods run: r²SCAN, r²SCAN+SOC) used 35 vCPU-minutes.", "A calculation may also rest on runs that weren't added for it."]}}